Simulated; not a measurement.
{"material": "amorphous AlLuO₃ on InAs", "family": "amorphous insulators on silicon, germanium and other cubic channels", "design": {"channel": "InAs", "host": "Al", "guest": "Lu", "share": 0.5, "nitrogen": 0}, "what": "one cell of amorphous AlLuO₃", "formula": "Al22Lu22O66", "method": "Quenched from the melt with the learned potential PET-MAD, which also gave the vibrations, and relaxed with its cell in r²SCAN (our DFT code). The gap with vibrations is from one snapshot, so its difference from the gap at rest is noisy. A gap is at Γ. It passes over one filled level for every 20 anions, and up to as many empty ones that are spread over fewer than ten atoms. The optical permittivity is from r²SCAN in VASP.", "check_against_measurements": {"summary": "This method failed its check, against internal photoemission from one group on 12 channels and photoemission from seven groups on silicon. Between channels, a change in the insulator's conduction edge over the channel's valence edge was 0.68 eV off (root mean square), where 0.5 was allowed and predicting no change gives 0.70. A change of insulator was 0.69 eV off for electrons, against 0.64, and 0.87 for holes, against 0.92. Without silica, both were about twice as far off as predicting no change. Against internal photoemission, the conduction edges of insulators other than silica lay 0.5 eV too low on silicon, on average, and 0.5 eV too high on germanium. Barriers for holes were 0.7 eV too high on average, and Al₂O₃'s and HfO₂'s on silicon 0.9 to 2.3 eV too high. Nine of the alloy channels weren't compared, SiGe among them. The channel's gap, which the barrier for electrons subtracts, is unchecked, as are the density, the permittivity and the bonds.", "properties": {}}, "caveats": ["By our own rule, a cell is partly crystallised if its cations' strongest Bragg peak is over half a perfect crystal's. Glassy ones have 0.15 to 0.4 of it, and some lie between.", "The hybrid's gaps of these glasses can miss those of real films by about 2 eV either way. Silica's is 9.9 eV against a measured 8.9 (Afanas'ev and Stesmans, 2000)."], "quench_ps": 13.8, "partly_crystallised": false, "density_g_cm3": 6.478, "optical_permittivity_zz": 3.203, "gap_ev": {"r2scan": 4.013, "hse06": 5.139, "dielectric_dependent_pbe0": 6.477, "dielectric_dependent_pbe0_with_vibrations": 6.276}, "cations": {"Al": {"anions_around": 4.409, "median_bond_angstrom": 1.793}, "Lu": {"anions_around": 6.455, "median_bond_angstrom": 2.255}}, "largest_force_left_ev_angstrom": 0.059, "structure_from_learned_potential": {"lattice_angstrom": [[11.206, 0.0, 0.0], [0.0, 11.206, 0.0], [0.0, 0.0, 11.206]], "sites_fractional": [["Lu", 0.2522, 0.2165, 0.2972], ["O", 0.8537, 0.1146, 0.6485], ["O", 0.03, 0.7287, 0.2792], ["Lu", 0.6138, 0.653, 0.2364], ["Al", 0.6845, 0.7929, 0.9577], ["Lu", 0.6117, 0.878, 0.4763], ["O", 0.6613, 0.0769, 0.1224], ["Al", 0.0333, 0.6006, 0.1781], ["Al", 0.0378, 0.6908, 0.4284], ["O", 0.0091, 0.9356, 0.1205], ["Al", 0.8053, 0.3781, 0.7933], ["O", 0.3405, 0.412, 0.3146], ["Lu", 0.9118, 0.6287, 0.9245], ["Al", 0.3068, 0.8973, 0.2068], ["Al", 0.4665, 0.342, 0.3888], ["Al", 0.4642, 0.6422, 0.8506], ["O", 0.1442, 0.0515, 0.9529], ["Lu", 0.3133, 0.1572, 0.9087], ["Al", 0.2922, 0.478, 0.6136], ["O", 0.3731, 0.3569, 0.6761], ["O", 0.9114, 0.6305, 0.4975], ["O", 0.303, 0.6563, 0.8808], ["O", 0.4876, 0.5027, 0.9423], ["Lu", 0.8311, 0.4649, 0.1837], ["O", 0.7629, 0.7886, 0.3634], ["O", 0.2356, 0.0381, 0.2024], ["Al", 0.5514, 0.5676, 0.5675], ["O", 0.8454, 0.8115, 0.9172], ["O", 0.1435, 0.5769, 0.4343], ["O", 0.6887, 0.8207, 0.1259], ["O", 0.1898, 0.6031, 0.1375], ["O", 0.7164, 0.3309, 0.674], ["O", 0.3799, 0.6035, 0.5529], ["Lu", 0.5275, 0.3565, 0.7862], ["Lu", 0.2969, 0.6049, 0.3144], ["Lu", 0.6172, 0.117, 0.9461], ["O", 0.7017, 0.3823, 0.9081], ["O", 0.7151, 0.6371, 0.9207], ["O", 0.2302, 0.7791, 0.6646], ["O", 0.5508, 0.4312, 0.4862], ["Al", 0.7586, 0.654, 0.445], ["O", 0.937, 0.3081, 0.8293], ["O", 0.0929, 0.2065, 0.6531], ["O", 0.6117, 0.9891, 0.3327], ["Lu", 0.8818, 0.8316, 0.216], ["Lu", 0.0558, 0.3892, 0.6947], ["O", 0.4774, 0.255, 0.9522], ["O", 0.283, 0.8106, 0.3325], ["Lu", 0.7517, 0.3933, 0.4928], ["O", 0.6534, 0.5027, 0.123], ["Al", 0.6411, 0.5117, 0.9699], ["O", 0.1679, 0.283, 0.8671], ["O", 0.1873, 0.5285, 0.7198], ["Al", 0.8614, 0.6328, 0.6518], ["O", 0.0037, 0.4802, 0.2787], ["O", 0.282, 0.8283, 0.0625], ["Lu", 0.4925, 0.9722, 0.7369], ["O", 0.3395, 0.0895, 0.7298], ["O", 0.4596, 0.9056, 0.1621], ["O", 0.878, 0.5158, 0.7591], ["O", 0.0731, 0.2698, 0.3538], ["O", 0.5835, 0.6836, 0.45], ["O", 0.012, 0.6877, 0.7185], ["Al", 0.9906, 0.8246, 0.6439], ["O", 0.6461, 0.9289, 0.8734], ["O", 0.5473, 0.2997, 0.2584], ["O", 0.9488, 0.374, 0.5229], ["O", 0.7444, 0.5374, 0.3388], ["O", 0.4705, 0.7722, 0.7477], ["Al", 0.3789, 0.7481, 0.6264], ["Lu", 0.0055, 0.9038, 0.9328], ["Al", 0.1687, 0.6754, 0.7732], ["Lu", 0.2311, 0.9049, 0.4923], ["O", 0.9006, 0.0885, 0.3388], ["O", 0.6927, 0.2126, 0.4785], ["Al", 0.0698, 0.4241, 0.4207], ["Lu", 0.7972, 0.9552, 0.7555], ["O", 0.1906, 0.3842, 0.5322], ["Al", 0.9567, 0.2097, 0.2592], ["O", 0.4389, 0.0044, 0.9346], ["Al", 0.6082, 0.9463, 0.1846], ["O", 0.1786, 0.0791, 0.4675], ["O", 0.8741, 0.0528, 0.9031], ["O", 0.5203, 0.7478, 0.9696], ["Al", 0.4291, 0.8678, 0.0086], ["Lu", 0.9895, 0.1461, 0.5062], ["O", 0.0945, 0.7204, 0.9255], ["Al", 0.1094, 0.0529, 0.107], ["O", 0.5261, 0.5491, 0.7264], ["O", 0.9902, 0.489, 0.0419], ["Lu", 0.4457, 0.4018, 0.1253], ["O", 0.4451, 0.5949, 0.2013], ["O", 0.2786, 0.2955, 0.1117], ["O", 0.8255, 0.2913, 0.2425], ["O", 0.0423, 0.1943, 0.129], ["Lu", 0.6866, 0.1672, 0.2954], ["O", 0.0534, 0.831, 0.5016], ["O", 0.7213, 0.5747, 0.5836], ["O", 0.5982, 0.1584, 0.7582], ["Al", 0.6997, 0.1625, 0.6293], ["Lu", 0.017, 0.1402, 0.8132], ["Al", 0.2248, 0.6915, 0.0121], ["O", 0.4217, 0.8796, 0.5464], ["O", 0.6503, 0.9931, 0.6186], ["O", 0.8303, 0.794, 0.6451], ["Lu", 0.2785, 0.2055, 0.5937], ["O", 0.3866, 0.2142, 0.4338], ["O", 0.8872, 0.6603, 0.1251], ["O", 0.011, 0.9446, 0.7378], ["Lu", 0.1146, 0.3453, 0.0302]]}, "structure_after_r2scan": {"lattice_angstrom": [[11.22, -0.003, 0.155], [-0.003, 11.204, -0.057], [0.155, -0.057, 11.214]], "sites_fractional": [["Lu", 0.255, 0.212, 0.3043], ["O", 0.8501, 0.1131, 0.6401], ["O", 0.0293, 0.7264, 0.2708], ["Lu", 0.6154, 0.6484, 0.2364], ["Al", 0.6829, 0.7937, 0.9599], ["Lu", 0.6151, 0.8782, 0.4768], ["O", 0.6628, 0.0726, 0.1228], ["Al", 0.0317, 0.5963, 0.1724], ["Al", 0.0387, 0.6981, 0.4215], ["O", 0.0023, 0.9385, 0.1204], ["Al", 0.8007, 0.3805, 0.7848], ["O", 0.3436, 0.4091, 0.3112], ["Lu", 0.9108, 0.6289, 0.921], ["Al", 0.2988, 0.8962, 0.2054], ["Al", 0.4685, 0.3418, 0.3871], ["Al", 0.4672, 0.6434, 0.8492], ["O", 0.1432, 0.0518, 0.9592], ["Lu", 0.3112, 0.1597, 0.9198], ["Al", 0.2932, 0.4781, 0.6161], ["O", 0.3733, 0.3587, 0.6774], ["O", 0.9118, 0.644, 0.4938], ["O", 0.3047, 0.6566, 0.8739], ["O", 0.4875, 0.5039, 0.9424], ["Lu", 0.8312, 0.4578, 0.1774], ["O", 0.7676, 0.794, 0.3653], ["O", 0.226, 0.036, 0.2059], ["Al", 0.5544, 0.5664, 0.5659], ["O", 0.8457, 0.8131, 0.932], ["O", 0.1406, 0.5804, 0.4272], ["O", 0.6808, 0.8166, 0.1297], ["O", 0.1894, 0.5927, 0.1261], ["O", 0.714, 0.3322, 0.6669], ["O", 0.3832, 0.6022, 0.5589], ["Lu", 0.5268, 0.357, 0.7857], ["Lu", 0.2929, 0.6004, 0.3024], ["Lu", 0.6161, 0.1183, 0.9489], ["O", 0.6993, 0.3823, 0.9037], ["O", 0.7142, 0.6382, 0.9222], ["O", 0.2318, 0.7789, 0.6642], ["O", 0.5535, 0.4332, 0.4789], ["Al", 0.7616, 0.656, 0.4407], ["O", 0.9313, 0.31, 0.814], ["O", 0.0909, 0.2096, 0.6487], ["O", 0.6057, 0.987, 0.3334], ["Lu", 0.8761, 0.8266, 0.2078], ["Lu", 0.0466, 0.3964, 0.6827], ["O", 0.478, 0.2577, 0.9584], ["O", 0.281, 0.8052, 0.3291], ["Lu", 0.7542, 0.3897, 0.4803], ["O", 0.6547, 0.4944, 0.1208], ["Al", 0.6403, 0.5119, 0.9688], ["O", 0.1634, 0.2811, 0.8856], ["O", 0.1837, 0.5273, 0.7207], ["Al", 0.8586, 0.6337, 0.6474], ["O", 0.0173, 0.4665, 0.2654], ["O", 0.2798, 0.8246, 0.0622], ["Lu", 0.4913, 0.9745, 0.7384], ["O", 0.3415, 0.0974, 0.7367], ["O", 0.4521, 0.9125, 0.1607], ["O", 0.8728, 0.52, 0.7561], ["O", 0.0758, 0.2639, 0.3687], ["O", 0.5872, 0.6833, 0.4487], ["O", 0.0124, 0.6886, 0.7184], ["Al", 0.9916, 0.8238, 0.6446], ["O", 0.6475, 0.9296, 0.8761], ["O", 0.5506, 0.2948, 0.2563], ["O", 0.947, 0.4009, 0.5207], ["O", 0.7518, 0.5403, 0.3326], ["O", 0.4734, 0.7744, 0.7481], ["Al", 0.3822, 0.747, 0.63], ["Lu", 0.0051, 0.9081, 0.9311], ["Al", 0.1677, 0.6755, 0.771], ["Lu", 0.2398, 0.8978, 0.4936], ["O", 0.902, 0.089, 0.3461], ["O", 0.679, 0.2101, 0.4785], ["Al", 0.0731, 0.4267, 0.4189], ["Lu", 0.7976, 0.9608, 0.7543], ["O", 0.1946, 0.3881, 0.5295], ["Al", 0.9574, 0.2162, 0.2765], ["O", 0.437, 0.0055, 0.9361], ["Al", 0.6013, 0.9452, 0.1853], ["O", 0.1915, 0.0724, 0.4708], ["O", 0.8773, 0.057, 0.9004], ["O", 0.5188, 0.7494, 0.9689], ["Al", 0.4268, 0.8687, 0.0084], ["Lu", 1.0, 0.1121, 0.5113], ["O", 0.0943, 0.7207, 0.9241], ["Al", 0.1017, 0.0566, 0.1125], ["O", 0.5316, 0.5487, 0.726], ["O", 0.9851, 0.4869, 0.0342], ["Lu", 0.4505, 0.3933, 0.1237], ["O", 0.4487, 0.5917, 0.1988], ["O", 0.2831, 0.2839, 0.1168], ["O", 0.825, 0.3002, 0.277], ["O", 0.0364, 0.2, 0.1388], ["Lu", 0.6862, 0.1624, 0.2982], ["O", 0.0556, 0.8369, 0.5002], ["O", 0.7236, 0.5739, 0.5771], ["O", 0.601, 0.1591, 0.7615], ["Al", 0.6979, 0.1634, 0.6268], ["Lu", 0.0228, 0.1505, 0.8185], ["Al", 0.2246, 0.6894, 0.0059], ["O", 0.425, 0.8778, 0.5486], ["O", 0.6495, 0.9934, 0.6198], ["O", 0.831, 0.7956, 0.6532], ["Lu", 0.2802, 0.2067, 0.5982], ["O", 0.3889, 0.2153, 0.4357], ["O", 0.8824, 0.6521, 0.1274], ["O", 0.0129, 0.9498, 0.732], ["Lu", 0.1206, 0.3533, 0.0494]]}, "run_times": ["r²SCAN and HSE06 on the channel's crystal in our DFT code (8 atoms): 52 s on 16 vCPUs (AMD EPYC).", "melt, quench and vibrations of the glass with PET-MAD, 6 runs (110 atoms): 2,992 to 3,443 s each on 4 vCPUs (AMD EPYC).", "r²SCAN relaxation of the glass in our DFT code, 6 runs (110 atoms): 153 to 963 s each on 16 vCPUs (AMD EPYC, Intel Xeon).", "levels of the glass in our DFT code, once with HSE06 and twice with dielectric-dependent PBE0, 6 runs (110 atoms): 305 to 1,086 s each on 16 vCPUs (AMD EPYC, Intel Xeon).", "melt and quench of the insulator on the channel with PET-MAD, 10 runs (265 atoms): 552 to 3,161 s each on 16 vCPUs (AMD EPYC, Intel Xeon).", "r²SCAN relaxation of the stack in our DFT code, 10 runs (265 atoms): 304 to 1,078 s each on 16 vCPUs (AMD EPYC, Intel Xeon)."]}